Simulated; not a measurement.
{"formula": "Zr4AuC2P", "space_group": "P-6m2", "property": "orbital make-up of the electronic states", "method": {"name": "r²SCAN, with Löwdin's projections of the states", "program": "our DFT code", "known_error": "In our tests on 61 crystals, our DFT code and VASP agreed within 0.05 eV on a centre and 1 point on a share nine times in ten, but another choice of orbitals often changes a share by 10 to 60% of itself, and typically moves a centre by 0.1 eV, or by 0.3 for an early metal's d and 0.7 for a metal's p."}, "notes": ["Our DFT code projects the states on free atoms' orbitals, made orthogonal by Löwdin's method, and our own script averages over energy, so counts and shares are approximate.", "A shell's centre is the mean energy of the middle 80% of its filled states, over all its element's atoms, and its marks are the means around their 10% and 90% points. Its count includes its share of the bonds, so a formally empty shell has one too.", "Energies are from the Fermi level, and states are counted down to −12 eV, or −17 for Zr 4d, C 2p and P 3p. A shell may have gaps between its marks, so its centre is a mean and needn't be a level. Weight in a distant band can pull a mark far out, and the centre too.", "Densities of states are of both spins, and are converged to about 5%, except beside narrow peaks and in dips. Those at the Fermi level are averaged over about 0.1 eV, so beside a steep edge they take in its tail.", "The rest of the states lies in shells that aren't named, such as most elements' outer s, or in no orbital, as between the atoms. Most metals' empty p shells aren't projected on, so their neighbours' counts and shares take in part of that weight.", "These states are calculated without spin–orbit coupling, which would split Au 5d."], "values": {"filled_shells": {"Zr 4d": {"electrons_per_atom": 2.9, "centre_eV": null, "lower_mark_eV": null, "upper_mark_eV": -0.5}, "Au 5d": {"electrons_per_atom": 9.6, "centre_eV": -5.05, "lower_mark_eV": -5.7, "upper_mark_eV": -3.7}, "C 2p": {"electrons_per_atom": 3.3, "centre_eV": -3.07, "lower_mark_eV": -4.5, "upper_mark_eV": -2.2}, "P 3p": {"electrons_per_atom": 3.8, "centre_eV": -3.03, "lower_mark_eV": -4.9, "upper_mark_eV": -1.0}}, "states_at_the_fermi_level_per_eV_per_atom": 0.39, "mean_states_per_eV_per_atom_in_ranges_from_the_fermi_level": {"−1.5 to 0 eV": 0.4, "−0.3 to 0 eV": 0.31, "0 to 0.3 eV": 0.49, "0 to 1.5 eV": 0.38}, "shares_at_the_fermi_level_percent": {"Zr 4d": 66, "C 2p": 6, "Au 5d": 3, "P 3p": 3, "the rest": 22}, "states_at_the_fermi_level_per_eV_per_atom_of_its_element": {"Zr 4d": 0.52, "Au 5d": 0.084, "C 2p": 0.093, "P 3p": 0.082}}, "structure": {"cell": {"a": 3.417, "c": 12.987}, "sites": [["Zr", "2g", 0, 0, 0.3632], ["Zr", "2h", "1/3", "2/3", 0.1657], ["Au", "1a", 0, 0, 0], ["C", "2i", "2/3", "1/3", 0.2632], ["P", "1d", "1/3", "2/3", 0.5]], "relaxed_in": "r²SCAN", "starting_structure": "a calculated one from the Open Quantum Materials Database"}, "ground_state": {"method": "r²SCAN", "program": "our DFT code", "energy_above_hull_meV_per_atom": 52, "magnetic_order": "none"}, "notes_on_the_results": {"notes": ["Part of Zr 4d lies far down, among the s bands, which pull its lower mark down to −7.9 eV, and can pull its centre too, which comes out at −2.84 eV, so neither is given as a value.", "Within 1.5 eV of the Fermi level the density of states, per eV and atom and averaged over about 0.1 eV, is highest (0.79) at −0.75 eV. It stays above half of that from −1.03 to −0.33 eV. Within 1.5 eV of the Fermi level it is lowest (0.11) at −1.30 eV."]}, "run_times": {"this_property": ["Our DFT code, r²SCAN single point with density of states (8 atoms, 432 k-points, 2,420-point k-mesh for the density of states): 84 s on 4 vCPUs (Intel Xeon)."]}}